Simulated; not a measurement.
{"formula": "SrRhO3", "space_group": "Cmcm", "property": "magnetic moments under pressure", "method": {"name": "r²SCAN, from cells of slightly less and more volume with the shape and atoms relaxed, at 0 K", "program": "dft", "known_error": "In our tests of r²SCAN on three strongly magnetic metals, the net moment's fall with pressure was within 12% of the measured one in two of them, but three times too small in YFe₂, and in 29 crystals whose d ln m/d ln V was 1 or more, another meta-GGA found no magnetic order in half, and typically differed by a factor of two in the rest."}, "notes": ["The remaining notes are on the crystal's structure and ground state.", "Without a U, r²SCAN can turn an insulating oxide or halide with moments into a metal.", "r²SCAN can give a metal moments that are too large, or that the real one lacks, and can choose the wrong order."], "caution": "The crystal's structure or ground state is in some doubt; see the notes after the results.", "structure": {"cell": {"a": 3.176, "b": 10.181, "c": 7.479}, "sites": [["Sr", "4c", 0, 0.2495, 0.25], ["Rh", "4a", 0, 0, 0], ["O", "4c", 0, 0.9368, 0.25], ["O", "8f", 0, 0.3788, 0.5457]], "relaxed_in": "r²SCAN", "starting_structure": "a calculated one from the Alexandria database"}, "values": {"log_moment_slope_with_log_volume": 0.07, "hydrostatic_bulk_modulus_GPa": 163}, "ground_state": {"method": "r²SCAN", "program": "dft", "energy_above_hull_meV_per_atom": 0, "magnetic_order": "ferromagnetic", "kind_of_order_is_decided_in_this_method": false}, "notes_on_the_results": {"notes": ["With 2% less and more volume (steps of 0.02 in ln V), and the shape and atoms relaxed, in the same magnetic order, the pressure changes by +3.40 and −3.12 GPa, which is a bulk modulus of 163 GPa. Each 1% of volume changes a by 0.28%, b by 0.50% and c by 0.23%.", "The integral of the spin density's size, which is 0.21 μB per atom, changes by −0.13% when squeezed and by +0.14% when stretched, so d ln m/d ln V is 0.07. The net moment doesn't change.", "The remaining notes are on the crystal's structure and ground state.", "The magnetic order is undecided, since the lowest states are too close to rank with confidence.", "The ground state leaves out spin–orbit coupling, which is strong on Rh, and can change or remove the moments, and with them the order and any gap."]}, "run_times": {"this_property": ["r²SCAN relaxation in a fixed cell, 6 runs (10 atoms, 800 k-points, spin-polarised): from 16 s (1 step) to 28 s (4 steps) on 16 vCPUs (AMD EPYC), summing to 2.2 min."]}}